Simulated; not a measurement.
{"formula": "NbV2Fe3", "space_group": "P4/mmm", "property": "relaxed structure and formation energy", "method": {"name": "r²SCAN", "program": "dft", "known_error": "On magnetic metals in our tests, it missed measured formation enthalpies by 0.08 eV per atom and volumes by 2% on average. Its competing phases and elements may have used any of our builds. Put on one zero, their energies agreed within 0.13 meV per atom in nine of ten, but about one magnetic run in fifty ended in another state."}, "notes": ["A learned potential took the relaxation's first steps, and DFT finished it. No distortion of lower symmetry was looked for, except any that an order of spins or orbitals brings, so the crystal may be unstable against one.", "The hull is built from a list of measured and predicted phases of these elements, in the same method. Most of those were relaxed by a learned potential and then loosely by DFT, which in a few left the potential's cell as it was.", "In our tests the cohesive energies of 22 transition metals missed by 0.4 eV per atom on average, and a compound carries its elements' errors in proportion.", "The states at the Fermi level are averaged over about 0.1 eV.", "A label such as Fe1 counts that element's sites, in the structure's order.", "The formation energy is relative to bcc Nb, bcc V and ferromagnetic bcc Fe.", "Our list of phases has no other structure of this formula, so none was compared.", "r²SCAN puts the magnetic metals Cr, Fe and Co too low in energy beside many of their compounds, so one that has been made can seem unstable, most of all where that element is among its competing phases. In our tests, the formation energies of CoSb, Co₂P, Zr₂Co, HfCo₂, FeGe, FeSi and Cr₃Si lay about 0.1 to 0.2 eV per atom above measured ones, but those of Pt's alloys with Cr or Fe (CrPt₃, FePt, FePt₃ and Fe₃Pt) lay about as far below.", "r²SCAN can give a metal moments that are too large, or that the real one lacks, and can choose the wrong order."], "structure": {"cell": {"a": 2.958, "c": 9.118}, "sites": [["Nb", "1a", 0, 0, 0], ["V", "2g", 0, 0, 0.3393], ["Fe", "1d", 0.5, 0.5, 0.5], ["Fe", "2h", 0.5, 0.5, 0.1882]], "relaxed_in": "r²SCAN", "before_relaxation": {"source": "a calculated one from the Alexandria database", "space_group": "P4/mmm", "cell": {"a": 2.828, "c": 9.442}, "sites": [["Nb", "1a", 0, 0, 0], ["V", "2g", 0, 0, 0.3416], ["Fe", "1d", 0.5, 0.5, 0.5], ["Fe", "2h", 0.5, 0.5, 0.2074]]}}, "values": {"formation_energy_eV_per_atom": -0.016, "energy_above_hull_meV_per_atom": 88, "cohesive_energy_eV_per_atom": 4.98, "band_gap_eV": 0.0, "states_at_fermi_level_per_eV_per_atom": 0.74, "unenhanced_sommerfeld_coefficient_mJ_per_K2_per_mol_of_atoms": 1.74, "density_g_per_cm3": 7.54, "volume_Å3_per_atom": 13.3, "magnetic_order": "ferrimagnetic", "kind_of_order_is_decided_in_this_method": true, "net_moment_μB_per_formula_unit": 3.04, "dimensions_of_bonding": 3, "is_polar": false, "nearest_neighbours_Å": {"V–Fe": 2.51, "Nb–Fe": 2.71}, "neighbours": {"Nb": "8 Fe at 2.71 Å, 4 Nb at 2.96 Å and 2 V at 3.09 Å", "V": "8 Fe (4 at 2.51 and 4 at 2.55 Å), 5 V (1 at 2.93 and 4 at 2.96 Å) and 1 Nb at 3.09 Å", "Fe1": "8 V at 2.55 Å and 6 Fe (2 at 2.84 and 4 at 2.96 Å)", "Fe2": "4 V at 2.51 Å, 4 Nb at 2.71 Å and 5 Fe (1 at 2.84 and 4 at 2.96 Å)"}, "lowest_mixture_of_other_formulas": [{"formula": "VFe2", "space_group": "I4/mmm", "share_of_atoms": 0.7, "formation_energy_eV_per_atom": -0.127, "structure_is_by_analogy": true}, {"formula": "Nb2V3Fe", "space_group": "R-3m", "share_of_atoms": 0.2, "formation_energy_eV_per_atom": -0.073, "structure_is_from": "Alexandria"}, {"formula": "Nb", "share_of_atoms": 0.1}], "energy_above_that_mixture_meV_per_atom": 88}, "run_times": {"relaxation_and_ground_state": ["The learned potential PET-OMat, first guess at the structure, which DFT may not use (6 atoms): 8 s on 4 vCPUs (Intel Xeon).", "r²SCAN single point, 2 runs (6 atoms, spin-polarised): 15 s (128 k-points) and 34 s (486 k-points, light settings) on 4 vCPUs (AMD EPYC).", "r²SCAN relaxation, 2 runs (6 atoms): 19 s (486 k-points, 8 steps) and 30 s (484 k-points, spin-polarised, 7 steps) on 4 vCPUs (AMD EPYC).", "r²SCAN relaxation (12 atoms, 280 k-points, spin-polarised, 8 steps): 28 s on 16 vCPUs (AMD EPYC).", "r²SCAN single point, 26 runs: from 8 s (6 atoms, 588 k-points, light settings) to 42 s (12 atoms, 392 k-points, spin-polarised, light settings) on 4 vCPUs (AMD EPYC), summing to 8.2 min.", "r²SCAN single point, 14 runs (12 atoms, spin-polarised): from 7 s (300 k-points, light settings) to 22 s (400 k-points, light settings) on 16 vCPUs (AMD EPYC), summing to 3.5 min.", "r²SCAN single point with band energies (6 atoms, 1,152 k-points, bands at 247 k-points, spin-polarised): 13 s on 16 vCPUs (AMD EPYC).", "Together these used 1.8 vCPU-hours."]}}